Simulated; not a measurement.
{"formula": "Rb5NaF6", "space_group": "C2/m", "property": "spin–orbit splittings at the band edges", "method": {"name": "r²SCAN with spin–orbit coupling", "program": "dft", "known_error": "In our tests on 11 semiconductors with no atom heavier than tellurium, r²SCAN's split-off energies were typically 5% under the measured ones (in Carrier and Wei, arXiv:cond-mat/0403409), while its gaps are usually too narrow, and its spin splittings have had only one test against measurement (Sakano et al., arXiv:1205.3005)."}, "notes": ["The bands, and so the gap, were made self-consistent with spin–orbit coupling, with no atom moved.", "The crystal has an inversion, which with time reversal keeps every level twofold, so no band's spins are split.", "Coordinates of k are in the reciprocal axes of the conventional cell.", "The remaining notes are on the crystal's structure and ground state.", "The gap of a halide in r²SCAN is typically 25 to 35% too narrow, by our tests."], "values": {"r²SCAN_gap_without_the_coupling_eV": 6.33, "r²SCAN_gap_with_the_coupling_eV": 6.32, "valence_top_at": "zone-boundary point k = (0, 1, 0)", "conduction_bottom_at": "Γ", "valence_spin_splitting_meV": 0, "valence_spin_splitting_coefficient_α_eV_Å": 0, "conduction_spin_splitting_meV": 0, "conduction_spin_splitting_coefficient_α_eV_Å": 0}, "structure": {"cell": {"a": 6.733, "b": 11.649, "c": 6.691, "beta": 109.65}, "sites": [["Rb", "2a", 0, 0, 0], ["Rb", "4g", 0, 0.3324, 0], ["Rb", "4h", 0, 0.1665, 0.5], ["Na", "2d", 0, 0.5, 0.5], ["F", "4i", 0.2767, 0, 0.7311], ["F", "8j", 0.2298, 0.3482, 0.7336]], "relaxed_in": "r²SCAN", "starting_structure": "a calculated one from the Alexandria database"}, "ground_state": {"method": "r²SCAN", "program": "dft", "energy_above_hull_meV_per_atom": 42, "magnetic_order": "none"}, "notes_on_the_results": {"notes": ["Without the coupling, neither edge is a threefold level that lies clear of the other bands, so no split-off energy is given."]}, "run_times": {"this_property": ["r²SCAN+SOC single point with band energies (12 atoms, 36 k-points, with a search for the band edges over many further k-points): 26 s on 16 vCPUs (Intel Xeon)."]}}